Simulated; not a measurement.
{"material": "amorphous SiO₂/largely crystalline HfO₂ with an oxide layer of 50% Na and 50% Nb", "family": "dipole layers between amorphous silica and largely crystalline hafnia", "design": {"dopant": "Na", "codopant": "Nb", "share": 50}, "added_cations_1e14_per_cm2": {"Na": 3.63, "Nb": 3.63}, "method": "Learned potentials made this structure. NEP89 quenched the two films, and PET-MAD relaxed them, and then, with every mass set to 25 u, melted the middle of the stack at 5000 K, held it at 3200 K for 4.5 ps, cooled it to 1400 K in 9 ps and then to 100 K, and relaxed it. r²SCAN at 500 eV (PAW, Γ point, dipole correction) then relaxed it for up to 12 steps, towards 0.12 eV/Å. Atoms tagged 0 stayed where the potentials put them, and those tagged 2 moved as one body. The undoped stacks' and crystalline oxides' values were calculated beforehand in the DFT code, with the same PAW files. A threshold shift is the vacuum step of a blank, which is the same stack with a layer of HfO₂, less this stack's.", "check_against_measurements": "This method missed its check: for six elements, differences between mean shifts were 0.32 V off, where 0.25 was allowed and predicting no change gives 0.44. That supports a large change's direction, and not its size. The other quantities are unchecked. No measured shift was compared for Na. No measured shift was compared for Nb.", "limits": "There is no silicon channel, gate metal or fixed charge, and the layer was put at the interface by hand. The potentials have no explicit long-range electrostatics. PET-MAD's energies favour large dipoles more than r²SCAN's do, so it probably exaggerates differences between layers. The slab's free faces can set its gap. The melt's height is fixed by an assumed volume for each oxide, which the added thickness mostly repeats.", "note": "This is one small glass. Its step scatters from glass to glass by 0.6 to 1.2 V, depending on the layer, so only the mean of many is a prediction. A state's shares are as the DFT code divides it among the atoms, and another division would give other shares.", "zero_of_the_shifts": "The blank only adds HfO₂ to HfO₂, which should shift nothing, yet its vacuum step lies 0.26 ± 0.05 V from that of the stack with no layer, for an unknown cause. So the zero of these shifts is unsure by about that much, and those from the blank were mostly more negative than the measured ones.", "threshold_shift_of_all_cells_V": {"mean": -1.181, "standard_error": 0.086, "cells": 126, "mean_from_the_stack_with_no_layer": -0.92}, "r2SCAN": {"vacuum_step_hafnia_less_silica_eV": -0.158, "slab_gap_eV": 2.973, "highest_filled_state_shares": {"Si": 0.0, "O": 0.95, "Hf": 0.05, "Na": 0.0, "Nb": 0.0}, "lowest_empty_state_shares": {"Si": 0.01, "O": 0.3, "Hf": 0.03, "Na": 0.0, "Nb": 0.65}, "threshold_shift_V": -1.215, "largest_force_left_eV_per_angstrom": 0.064, "dopants": {"Na": {"effective_coordination_number": 4.07, "oxygen_bond_angstrom": 2.365, "share_of_its_oxygens_on_Si": 0.6, "share_of_its_oxygens_on_Hf": 0.33}, "Nb": {"effective_coordination_number": 4.69, "oxygen_bond_angstrom": 1.923, "share_of_its_oxygens_on_Si": 0.2, "share_of_its_oxygens_on_Hf": 0.7}}, "Si_O_Si_bridges": 44, "oxygens_on_one_Si": 8, "O_O_bonds": 0}, "structure_from_the_learned_potentials": {"cell_angstrom": [10.5, 10.5, 29.0], "elements": "Si Si Si O Si O Si O O O O Si Si Si Si O O Si O Si Si O O Si O Si O O Si O O Si O Si O Si Si O Si Si Si O O O O O O O O Si O O O O Si O O O O O O O O O O O O O O O O O O Hf Hf O O O O O O O O O Hf O O O O O O O O Hf O O O Hf O Hf O O Hf O Hf Hf Hf O O O Hf O O Hf Hf O O Hf O O Hf Hf O O O Hf Hf O O Hf Hf O Hf O O O O Hf Hf O O Hf O O O O Na O O O O Na O Nb Nb O O Nb Na Na Nb O O O", "tags": "10111100011101110101110110100110100001000111000001010100100100000101011121111211211122212221211122121122112222222211222211212111121121211212122111111111111111111111", "positions_angstrom": [[3.702, 7.91, 12.563], [4.583, 10.281, 6.262], [4.576, 5.984, 10.578], [5.896, 10.226, 10.536], [8.982, 8.913, 12.143], [8.393, 3.812, 10.217], [7.96, 3.932, 8.648], [3.571, 0.845, 5.504], [2.392, 4.998, 7.766], [3.663, 8.891, 11.247], [5.711, 6.868, 9.795], [7.599, 6.289, 13.46], [2.43, 1.911, 6.021], [4.375, 10.327, 11.118], [5.11, 2.951, 10.631], [3.299, 0.609, 10.098], [4.439, 0.126, 7.865], [3.404, 1.904, 12.977], [9.932, 1.533, 7.521], [8.746, 4.999, 11.261], [7.212, 0.632, 10.942], [3.656, 8.938, 15.699], [4.771, 2.489, 9.043], [0.849, 8.254, 13.992], [5.292, 4.536, 10.561], [3.667, 1.329, 8.667], [3.194, 6.16, 9.783], [2.744, 3.464, 5.593], [8.448, 7.494, 6.819], [8.614, 5.59, 14.549], [4.216, 6.447, 12.074], [3.612, 7.319, 6.549], [2.158, 7.941, 13.076], [7.721, 10.218, 6.081], [0.664, 5.128, 5.901], [2.115, 6.365, 8.598], [6.062, 6.389, 8.288], [7.996, 10.235, 12.097], [2.249, 4.91, 6.142], [8.604, 1.15, 8.374], [9.87, 1.815, 5.917], [3.908, 2.849, 11.725], [9.674, 8.624, 10.653], [8.835, 6.272, 10.255], [9.361, 3.34, 5.58], [0.924, 1.578, 5.452], [7.606, 2.42, 8.19], [9.434, 7.773, 8.097], [8.337, 8.736, 5.779], [9.815, 7.356, 9.603], [4.711, 6.505, 7.428], [6.445, 2.088, 11.148], [7.852, 10.403, 7.693], [9.79, 2.971, 14.383], [9.651, 4.77, 6.323], [9.295, 4.494, 7.896], [0.777, 6.692, 9.443], [6.132, 10.405, 5.736], [3.072, 6.178, 5.493], [7.464, 5.24, 12.237], [4.128, 8.732, 5.963], [7.008, 7.414, 7.513], [8.808, 6.131, 5.989], [6.715, 4.896, 8.277], [2.352, 7.602, 7.559], [10.327, 9.194, 13.038], [8.712, 0.802, 5.337], [4.768, 8.395, 13.62], [2.51, 1.845, 7.648], [8.522, 0.816, 9.955], [8.184, 7.677, 12.804], [10.043, 4.834, 12.233], [8.62, 1.677, 23.589], [1.311, 7.504, 19.335], [8.086, 0.102, 19.624], [7.201, 3.677, 17.832], [7.65, 0.833, 15.3], [8.589, 3.427, 21.635], [10.035, 8.341, 20.025], [7.206, 1.776, 19.916], [0.935, 8.663, 23.663], [7.273, 5.271, 19.841], [9.791, 5.046, 19.877], [1.928, 5.475, 19.306], [4.744, 5.165, 22.119], [8.623, 8.669, 23.599], [8.587, 10.416, 21.643], [8.965, 8.663, 15.795], [5.864, 3.418, 21.823], [3.374, 1.669, 23.601], [8.592, 6.927, 21.633], [4.424, 1.864, 19.928], [0.619, 6.921, 21.833], [3.352, 3.577, 19.294], [4.691, 4.938, 19.877], [10.327, 4.983, 16.21], [3.375, 8.66, 23.589], [7.333, 6.918, 23.215], [1.563, 9.766, 18.941], [9.999, 5.173, 22.12], [2.05, 3.682, 17.309], [9.89, 2.994, 18.089], [7.328, 3.422, 23.215], [3.34, 6.898, 21.641], [8.547, 6.862, 19.474], [3.287, 0.243, 19.607], [10.0, 8.668, 22.132], [3.334, 10.422, 21.644], [3.335, 3.409, 21.635], [3.373, 5.156, 23.595], [10.0, 1.67, 22.127], [0.933, 1.671, 23.657], [0.93, 5.171, 23.653], [7.331, 10.42, 23.223], [5.539, 8.815, 18.312], [10.305, 6.795, 18.075], [0.612, 3.42, 21.837], [2.084, 10.416, 23.232], [6.184, 8.666, 23.647], [0.613, 10.418, 21.849], [8.278, 3.38, 19.503], [0.462, 4.716, 18.097], [6.178, 5.169, 23.644], [3.974, 10.192, 17.801], [8.62, 5.177, 23.586], [9.267, 6.748, 16.185], [5.976, 5.17, 18.278], [6.703, 10.494, 18.04], [9.736, 1.419, 20.051], [2.083, 6.912, 23.226], [4.981, 7.405, 15.432], [7.283, 8.501, 19.453], [4.743, 1.67, 22.125], [4.467, 3.853, 17.485], [6.181, 1.675, 23.648], [1.487, 0.755, 16.731], [6.262, 8.879, 16.179], [4.751, 8.664, 22.122], [0.419, 1.228, 18.368], [5.859, 10.419, 21.838], [5.155, 6.957, 17.541], [2.084, 3.416, 23.224], [5.865, 6.915, 21.824], [2.159, 7.747, 17.582], [1.791, 4.212, 14.587], [7.808, 6.416, 17.538], [1.296, 10.349, 11.454], [3.939, 5.578, 15.425], [4.44, 8.94, 19.979], [4.381, 0.564, 12.586], [0.238, 6.876, 14.507], [8.125, 3.012, 15.936], [1.91, 1.438, 12.951], [3.302, 3.92, 15.777], [10.475, 4.565, 14.165], [1.97, 1.93, 19.422], [3.902, 2.527, 14.474], [2.296, 9.474, 16.796], [0.462, 0.95, 14.563], [5.228, 0.032, 14.673], [7.842, 10.029, 16.472], [6.35, 6.46, 14.402], [1.121, 9.23, 15.235], [9.223, 0.063, 17.858]]}, "structure_after_r2SCAN": {"cell_angstrom": [10.5, 10.5, 29.0], "elements": "Si Si Si O Si O Si O O O O Si Si Si Si O O Si O Si Si O O Si O Si O O Si O O Si O Si O Si Si O Si Si Si O O O O O O O O Si O O O O Si O O O O O O O O O O O O O O O O O O Hf Hf O O O O O O O O O Hf O O O O O O O O Hf O O O Hf O Hf O O Hf O Hf Hf Hf O O O Hf O O Hf Hf O O Hf O O Hf Hf O O O Hf Hf O O Hf Hf O Hf O O O O Hf Hf O O Hf O O O O Na O O O O Na O Nb Nb O O Nb Na Na Nb O O O", "tags": "10111100011101110101110110100110100001000111000001010100100100000101011121111211211122212221211122121122112222222211222211212111121121211212122111111111111111111111", "positions_angstrom": [[3.69, 7.92, 12.489], [4.583, 10.281, 6.262], [4.573, 5.98, 10.571], [5.885, 10.261, 10.469], [8.943, 8.914, 12.095], [8.395, 3.789, 10.207], [7.96, 3.932, 8.648], [3.571, 0.845, 5.504], [2.392, 4.998, 7.766], [3.698, 8.858, 11.142], [5.709, 6.87, 9.794], [7.568, 6.288, 13.399], [2.43, 1.911, 6.021], [4.367, 10.313, 11.066], [5.114, 2.955, 10.622], [3.272, 0.605, 10.075], [4.439, 0.126, 7.865], [3.384, 1.888, 12.92], [9.932, 1.533, 7.521], [8.732, 4.994, 11.231], [7.2, 0.644, 10.921], [3.599, 8.937, 15.566], [4.771, 2.489, 9.043], [0.827, 8.286, 13.895], [5.287, 4.537, 10.54], [3.667, 1.329, 8.667], [3.197, 6.163, 9.77], [2.744, 3.464, 5.593], [8.448, 7.494, 6.819], [8.59, 5.6, 14.477], [4.177, 6.426, 12.06], [3.612, 7.319, 6.549], [2.14, 8.0, 12.972], [7.721, 10.218, 6.081], [0.664, 5.128, 5.901], [2.115, 6.365, 8.598], [6.062, 6.389, 8.288], [7.955, 10.229, 12.067], [2.249, 4.91, 6.142], [8.604, 1.15, 8.374], [9.87, 1.815, 5.917], [3.902, 2.848, 11.691], [9.627, 8.617, 10.609], [8.813, 6.247, 10.2], [9.361, 3.34, 5.58], [0.924, 1.578, 5.452], [7.606, 2.42, 8.19], [9.434, 7.773, 8.097], [8.337, 8.736, 5.779], [9.805, 7.34, 9.594], [4.711, 6.505, 7.428], [6.45, 2.102, 11.143], [7.852, 10.403, 7.693], [9.762, 2.993, 14.312], [9.651, 4.77, 6.323], [9.295, 4.494, 7.896], [0.774, 6.688, 9.44], [6.132, 10.405, 5.736], [3.072, 6.178, 5.493], [7.434, 5.236, 12.179], [4.128, 8.732, 5.963], [7.008, 7.414, 7.513], [8.808, 6.131, 5.989], [6.715, 4.896, 8.277], [2.352, 7.602, 7.559], [10.296, 9.215, 12.956], [8.712, 0.802, 5.337], [4.772, 8.423, 13.519], [2.51, 1.845, 7.648], [8.528, 0.823, 9.952], [8.149, 7.671, 12.734], [10.034, 4.849, 12.177], [8.553, 1.727, 23.441], [1.27, 7.55, 19.217], [8.039, 0.159, 19.474], [7.188, 3.751, 17.676], [7.553, 0.853, 15.137], [8.523, 3.478, 21.487], [9.984, 8.396, 19.876], [7.164, 1.833, 19.744], [0.869, 8.713, 23.515], [7.218, 5.324, 19.704], [9.732, 5.098, 19.739], [1.869, 5.561, 19.195], [4.678, 5.215, 21.971], [8.557, 8.719, 23.451], [8.52, 10.466, 21.495], [8.912, 8.696, 15.659], [5.798, 3.468, 21.675], [3.308, 1.719, 23.453], [8.526, 6.977, 21.485], [4.38, 1.89, 19.781], [0.553, 6.971, 21.686], [3.331, 3.584, 19.168], [4.637, 4.975, 19.731], [10.331, 5.037, 16.1], [3.309, 8.71, 23.441], [7.267, 6.968, 23.067], [1.497, 9.847, 18.792], [9.933, 5.223, 21.972], [2.046, 3.752, 17.213], [9.871, 3.05, 17.958], [7.262, 3.473, 23.067], [3.274, 6.948, 21.493], [8.494, 6.916, 19.337], [3.224, 0.281, 19.472], [9.933, 8.718, 21.984], [3.268, 10.472, 21.496], [3.269, 3.459, 21.487], [3.307, 5.206, 23.447], [9.934, 1.72, 21.979], [0.867, 1.721, 23.509], [0.864, 5.221, 23.505], [7.265, 10.47, 23.075], [5.501, 8.863, 18.187], [10.262, 6.839, 17.944], [0.546, 3.47, 21.689], [2.018, 10.466, 23.084], [6.118, 8.716, 23.499], [0.547, 10.468, 21.701], [8.246, 3.433, 19.353], [0.434, 4.768, 17.99], [6.112, 5.219, 23.496], [3.931, 10.241, 17.658], [8.554, 5.227, 23.438], [9.237, 6.794, 16.082], [5.939, 5.215, 18.147], [6.655, 10.538, 17.891], [9.689, 1.457, 19.901], [2.017, 6.962, 23.078], [4.933, 7.422, 15.344], [7.233, 8.556, 19.319], [4.677, 1.72, 21.977], [4.47, 3.833, 17.354], [6.115, 1.726, 23.5], [1.472, 0.823, 16.591], [6.213, 8.9, 16.063], [4.685, 8.714, 21.974], [0.375, 1.273, 18.224], [5.793, 10.469, 21.69], [5.105, 6.998, 17.433], [2.017, 3.466, 23.076], [5.799, 6.965, 21.676], [2.106, 7.803, 17.464], [1.786, 4.194, 14.496], [7.756, 6.484, 17.402], [1.256, 10.391, 11.37], [3.914, 5.574, 15.325], [4.377, 8.991, 19.832], [4.355, 0.546, 12.527], [0.222, 6.899, 14.392], [8.017, 3.038, 15.759], [1.887, 1.438, 12.857], [3.303, 3.912, 15.695], [10.477, 4.578, 14.109], [1.925, 1.981, 19.275], [3.892, 2.489, 14.404], [2.265, 9.529, 16.679], [0.437, 1.0, 14.471], [5.17, 0.038, 14.603], [7.789, 10.07, 16.325], [6.312, 6.472, 14.326], [1.081, 9.275, 15.127], [9.172, 0.133, 17.69]]}, "run_times": ["melt and quench of 2 cells with the learned potential PET-MAD, 64 runs (164 atoms): 2,143 to 8,063 s each on 4 vCPUs (AMD EPYC, Intel Xeon).", "r²SCAN relaxation, 127 runs (164 atoms): 98 to 1,112 s each on 16 vCPUs (AMD EPYC, Intel Xeon).", "HSE06 single point, 3 runs (164 atoms): 463 to 929 s each on 16 vCPUs (AMD EPYC, Intel Xeon)."]}